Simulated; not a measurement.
{"material": "amorphous SiO₂/largely crystalline HfO₂ with an oxide layer of 75% Lu and 25% P", "family": "dipole layers between amorphous silica and largely crystalline hafnia", "design": {"dopant": "Lu", "codopant": "P", "share": 25}, "added_cations_1e14_per_cm2": {"Lu": 5.44, "P": 1.81}, "method": "Learned potentials made this structure. NEP89 quenched the two films, and PET-MAD relaxed them, and then, with every mass set to 25 u, melted the middle of the stack at 5000 K, held it at 3200 K for 4.5 ps, cooled it to 1400 K in 9 ps and then to 100 K, and relaxed it. r²SCAN at 500 eV (PAW, Γ point, dipole correction) then relaxed it for up to 12 steps, towards 0.12 eV/Å. Atoms tagged 0 stayed where the potentials put them, and those tagged 2 moved as one body. The undoped stacks' and crystalline oxides' values were calculated beforehand in the DFT code, with the same PAW files. A threshold shift is the vacuum step of a blank, which is the same stack with a layer of HfO₂, less this stack's. In trials with P alone, no chain of bonds joined the silica to the hafnia in 3 of 16 cells. The shift of such a cell is that of two separate faces with the oxide between them, and not of a bonded gate stack.", "check_against_measurements": "This method missed its check: for six elements, differences between mean shifts were 0.32 V off, where 0.25 was allowed and predicting no change gives 0.44. That supports a large change's direction, and not its size. The other quantities are unchecked. No measured shift was compared for Lu. No measured shift was compared for P.", "limits": "There is no silicon channel, gate metal or fixed charge, and the layer was put at the interface by hand. The potentials have no explicit long-range electrostatics. PET-MAD's energies favour large dipoles more than r²SCAN's do, so it probably exaggerates differences between layers. The slab's free faces can set its gap. The melt's height is fixed by an assumed volume for each oxide, which the added thickness mostly repeats.", "note": "This is one small glass. Its step scatters from glass to glass by 0.6 to 1.2 V, depending on the layer, so only the mean of many is a prediction. A state's shares are as the DFT code divides it among the atoms, and another division would give other shares.", "zero_of_the_shifts": "The blank only adds HfO₂ to HfO₂, which should shift nothing, yet its vacuum step lies 0.26 ± 0.05 V from that of the stack with no layer, for an unknown cause. So the zero of these shifts is unsure by about that much, and those from the blank were mostly more negative than the measured ones.", "threshold_shift_of_all_cells_V": {"mean": -0.301, "standard_error": 0.088, "cells": 125, "mean_from_the_stack_with_no_layer": -0.046}, "r2SCAN": {"vacuum_step_hafnia_less_silica_eV": -0.674, "slab_gap_eV": 4.412, "highest_filled_state_shares": {"Si": 0.02, "O": 0.91, "Hf": 0.01, "Lu": 0.06, "P": 0.0}, "lowest_empty_state_shares": {"Si": 0.0, "O": 0.4, "Hf": 0.6, "Lu": 0.0, "P": 0.0}, "threshold_shift_V": -1.192, "largest_force_left_eV_per_angstrom": 0.086, "dopants": {"Lu": {"effective_coordination_number": 4.86, "oxygen_bond_angstrom": 2.186, "share_of_its_oxygens_on_Si": 0.69, "share_of_its_oxygens_on_Hf": 0.21}, "P": {"effective_coordination_number": 3.97, "oxygen_bond_angstrom": 1.533, "share_of_its_oxygens_on_Si": 0.0, "share_of_its_oxygens_on_Hf": 0.5}}, "Si_O_Si_bridges": 40, "oxygens_on_one_Si": 16, "O_O_bonds": 0}, "structure_from_the_learned_potentials": {"cell_angstrom": [10.5, 10.5, 29.0], "elements": "Si O O O O Si O Si O O O O O O O O Si O O O O Si Si O Si Si Si Si O O O O O O O O O Si O O O Si Si O O O Si O Si Si Si Si O O Si O O O O O O O Si Si O O Si Si O Si O O O O O O O Hf O O O O O O Hf Hf Hf Hf Hf Hf Hf O O Hf Hf Hf Hf Hf Hf Hf Hf Hf Hf O O O O O Hf O O O Hf O O Hf O O O O O O O O O O O O O Hf O O Hf O O O O O Hf O O O O O Lu O O P Lu O O Lu O O Lu O P O O O O O O O Lu Lu", "tags": "0000011001100101111111111000100010000001101111100111010010010100111111102211121211121211122221211111122122122111212211122212221222112222111221121111111111111111111111", "positions_angstrom": [[9.438, 1.567, 7.142], [3.667, 6.087, 7.302], [10.252, 8.343, 5.522], [7.912, 2.169, 7.295], [0.241, 3.894, 8.423], [1.27, 8.718, 13.003], [0.675, 1.065, 18.91], [0.986, 3.529, 7.05], [6.335, 0.138, 7.057], [9.995, 3.892, 14.988], [4.812, 2.77, 10.936], [3.45, 8.221, 8.825], [4.907, 9.695, 5.165], [6.948, 2.833, 12.776], [9.073, 8.654, 8.021], [5.96, 9.041, 15.969], [10.091, 6.636, 11.765], [6.612, 0.893, 11.17], [9.611, 7.819, 10.726], [6.765, 5.738, 18.031], [1.633, 6.046, 9.532], [6.142, 6.922, 10.688], [1.258, 2.242, 12.186], [0.634, 2.649, 10.758], [0.201, 5.315, 9.357], [6.342, 1.71, 7.412], [2.511, 9.424, 8.235], [1.383, 8.343, 5.725], [10.349, 9.474, 12.772], [2.467, 2.821, 7.172], [5.47, 8.047, 7.105], [5.261, 2.635, 6.596], [8.59, 2.935, 10.016], [9.355, 0.16, 6.361], [1.267, 4.969, 6.376], [10.402, 2.577, 6.286], [9.43, 6.233, 8.762], [3.481, 10.419, 5.576], [10.253, 1.352, 8.536], [1.889, 10.129, 9.544], [5.062, 6.428, 9.443], [2.72, 5.62, 6.055], [8.514, 7.108, 14.369], [6.673, 5.576, 11.437], [5.9, 1.815, 8.944], [5.187, 7.829, 11.596], [7.076, 9.596, 16.929], [7.583, 8.795, 5.776], [6.082, 9.27, 6.241], [5.259, 1.357, 10.382], [2.75, 10.402, 10.91], [8.841, 7.635, 9.287], [2.229, 6.995, 5.291], [2.362, 1.111, 11.844], [9.071, 9.065, 6.432], [2.196, 9.582, 5.006], [8.226, 0.532, 13.22], [1.453, 8.596, 7.331], [3.56, 4.339, 5.388], [7.274, 7.63, 9.726], [3.37, 10.364, 7.217], [2.512, 9.071, 11.872], [4.518, 7.212, 8.114], [3.714, 2.834, 6.075], [1.891, 3.353, 13.13], [10.211, 5.236, 10.957], [9.628, 0.393, 12.479], [6.787, 1.179, 12.79], [9.616, 7.475, 15.548], [9.837, 1.96, 10.006], [5.64, 0.418, 13.57], [3.457, 1.497, 5.146], [0.285, 9.805, 21.967], [3.789, 2.031, 22.175], [4.64, 4.681, 14.46], [0.645, 8.9, 18.003], [5.475, 3.351, 20.369], [7.288, 0.559, 23.556], [9.438, 2.02, 16.603], [7.284, 9.805, 21.969], [8.919, 4.328, 17.175], [3.827, 8.545, 18.361], [2.21, 3.356, 20.287], [5.536, 6.966, 23.987], [7.225, 4.651, 19.769], [3.787, 0.558, 23.555], [9.325, 2.285, 18.654], [7.277, 9.804, 19.832], [2.07, 7.338, 18.654], [2.036, 8.396, 22.452], [9.037, 3.15, 22.471], [9.034, 4.524, 23.941], [2.037, 1.709, 23.991], [1.49, 3.854, 14.96], [5.536, 8.396, 22.451], [0.106, 9.823, 19.759], [2.152, 2.405, 18.348], [5.441, 7.136, 18.611], [5.474, 1.974, 18.822], [3.765, 4.724, 19.878], [3.926, 9.842, 19.865], [7.285, 5.816, 23.566], [3.786, 5.816, 23.565], [5.572, 8.532, 20.258], [9.035, 6.965, 23.987], [5.535, 9.77, 23.918], [0.451, 6.268, 18.149], [2.034, 4.524, 23.94], [5.537, 3.148, 22.472], [5.616, 0.582, 20.266], [7.229, 8.396, 18.168], [4.012, 3.369, 18.32], [0.286, 5.815, 23.564], [3.54, 0.896, 18.709], [3.784, 4.556, 21.986], [0.287, 0.559, 23.555], [8.843, 0.568, 19.611], [2.048, 2.657, 16.359], [3.689, 6.079, 18.268], [0.285, 4.557, 21.985], [5.536, 4.524, 23.94], [7.286, 4.558, 21.985], [2.001, 8.854, 20.247], [0.286, 2.034, 22.176], [9.039, 9.768, 23.92], [2.035, 6.965, 23.985], [7.638, 6.01, 15.177], [3.786, 7.279, 22.17], [0.285, 7.279, 22.168], [9.036, 8.395, 22.452], [7.273, 2.886, 18.616], [9.101, 3.447, 20.343], [2.038, 3.148, 22.471], [9.037, 1.708, 23.993], [7.286, 7.279, 22.169], [7.288, 2.034, 22.177], [0.446, 3.566, 18.483], [8.867, 5.857, 19.622], [0.199, 5.002, 19.839], [5.539, 1.708, 23.994], [2.037, 9.771, 23.92], [5.5, 5.886, 20.178], [9.014, 8.672, 20.322], [3.781, 9.804, 21.967], [5.666, 8.82, 13.89], [7.628, 8.247, 13.719], [1.055, 7.203, 12.33], [8.937, 3.346, 15.996], [6.652, 4.522, 14.062], [2.015, 6.021, 20.195], [4.327, 7.193, 14.425], [6.797, 3.581, 10.775], [9.247, 6.344, 13.099], [7.576, 3.171, 15.37], [0.006, 9.295, 16.005], [2.396, 5.622, 14.897], [3.717, 5.856, 14.075], [1.577, 8.921, 14.534], [9.557, 0.599, 10.887], [4.245, 0.094, 10.347], [0.112, 1.531, 13.114], [3.404, 5.76, 12.574], [8.571, 9.88, 16.448], [6.552, 0.29, 17.962], [3.02, 6.937, 10.927], [8.747, 6.442, 17.425]]}, "structure_after_r2SCAN": {"cell_angstrom": [10.5, 10.5, 29.0], "elements": "Si O O O O Si O Si O O O O O O O O Si O O O O Si Si O Si Si Si Si O O O O O O O O O Si O O O Si Si O O O Si O Si Si Si Si O O Si O O O O O O O Si Si O O Si Si O Si O O O O O O O Hf O O O O O O Hf Hf Hf Hf Hf Hf Hf O O Hf Hf Hf Hf Hf Hf Hf Hf Hf Hf O O O O O Hf O O O Hf O O Hf O O O O O O O O O O O O O Hf O O Hf O O O O O Hf O O O O O Lu O O P Lu O O Lu O O Lu O P O O O O O O O Lu Lu", "tags": "0000011001100101111111111000100010000001101111100111010010010100111111102211121211121211122221211111122122122111212211122212221222112222111221121111111111111111111111", "positions_angstrom": [[9.438, 1.567, 7.142], [3.667, 6.087, 7.302], [10.252, 8.343, 5.522], [7.912, 2.169, 7.295], [0.241, 3.894, 8.423], [1.294, 8.744, 12.965], [0.854, 1.175, 18.704], [0.986, 3.529, 7.05], [6.335, 0.138, 7.057], [10.334, 4.12, 14.9], [4.749, 2.755, 10.894], [3.45, 8.221, 8.825], [4.907, 9.695, 5.165], [6.982, 2.949, 12.624], [9.073, 8.654, 8.021], [6.083, 9.095, 15.823], [10.087, 6.64, 11.751], [6.612, 0.919, 11.142], [9.649, 7.832, 10.707], [6.989, 5.859, 17.867], [1.63, 6.038, 9.517], [6.169, 6.945, 10.648], [1.312, 2.233, 12.144], [0.672, 2.637, 10.723], [0.199, 5.309, 9.354], [6.342, 1.71, 7.412], [2.511, 9.424, 8.235], [1.383, 8.343, 5.725], [10.362, 9.505, 12.778], [2.467, 2.821, 7.172], [5.47, 8.047, 7.105], [5.261, 2.635, 6.596], [8.607, 2.948, 10.0], [9.355, 0.16, 6.361], [1.267, 4.969, 6.376], [10.402, 2.577, 6.286], [9.43, 6.233, 8.762], [3.481, 10.419, 5.576], [10.253, 1.352, 8.536], [1.881, 10.163, 9.51], [5.1, 6.411, 9.412], [2.72, 5.62, 6.055], [8.605, 7.335, 14.301], [6.73, 5.602, 11.384], [5.9, 1.837, 8.938], [5.209, 7.86, 11.532], [7.223, 9.708, 16.726], [7.583, 8.795, 5.776], [6.082, 9.27, 6.241], [5.244, 1.348, 10.374], [2.759, 10.381, 10.868], [8.862, 7.644, 9.28], [2.229, 6.995, 5.291], [2.372, 1.052, 11.84], [9.071, 9.065, 6.432], [2.196, 9.582, 5.006], [8.238, 0.642, 13.184], [1.453, 8.596, 7.331], [3.56, 4.339, 5.388], [7.296, 7.655, 9.703], [3.37, 10.364, 7.217], [2.492, 9.022, 11.772], [4.518, 7.212, 8.114], [3.714, 2.834, 6.075], [2.029, 3.349, 13.014], [10.213, 5.236, 10.956], [9.645, 0.435, 12.476], [6.814, 1.314, 12.744], [9.81, 7.745, 15.321], [9.85, 1.966, 10.003], [5.646, 0.595, 13.536], [3.457, 1.497, 5.146], [0.496, 9.919, 21.747], [4.0, 2.146, 21.955], [5.138, 5.05, 14.236], [0.79, 9.016, 17.81], [5.672, 3.47, 20.152], [7.499, 0.673, 23.336], [9.653, 2.153, 16.364], [7.495, 9.919, 21.749], [9.098, 4.431, 17.019], [4.026, 8.663, 18.138], [2.397, 3.475, 20.083], [5.747, 7.08, 23.767], [7.435, 4.764, 19.556], [3.998, 0.672, 23.334], [9.53, 2.405, 18.429], [7.479, 9.921, 19.619], [2.269, 7.449, 18.434], [2.247, 8.51, 22.231], [9.248, 3.264, 22.251], [9.246, 4.638, 23.72], [2.248, 1.823, 23.771], [1.788, 3.852, 14.865], [5.748, 8.51, 22.231], [0.296, 9.936, 19.564], [2.356, 2.478, 18.166], [5.644, 7.24, 18.394], [5.664, 2.084, 18.624], [3.971, 4.839, 19.66], [4.139, 9.936, 19.651], [7.496, 5.93, 23.346], [3.997, 5.93, 23.345], [5.787, 8.637, 20.03], [9.246, 7.079, 23.766], [5.746, 9.884, 23.698], [0.659, 6.372, 17.931], [2.245, 4.638, 23.72], [5.748, 3.262, 22.252], [5.825, 0.696, 20.069], [7.468, 8.519, 17.947], [4.194, 3.481, 18.107], [0.497, 5.929, 23.344], [3.732, 1.002, 18.55], [3.995, 4.67, 21.766], [0.498, 0.673, 23.334], [9.036, 0.674, 19.365], [2.256, 2.531, 16.165], [3.897, 6.191, 18.058], [0.496, 4.671, 21.765], [5.747, 4.638, 23.72], [7.498, 4.672, 21.765], [2.205, 8.962, 20.026], [0.498, 2.148, 21.956], [9.25, 9.882, 23.699], [2.246, 7.079, 23.765], [7.81, 6.261, 15.21], [3.997, 7.394, 21.95], [0.496, 7.393, 21.948], [9.248, 8.509, 22.232], [7.47, 2.977, 18.423], [9.335, 3.549, 20.112], [2.249, 3.262, 22.251], [9.248, 1.822, 23.773], [7.497, 7.393, 21.948], [7.499, 2.148, 21.957], [0.682, 3.68, 18.226], [9.089, 5.959, 19.437], [0.425, 5.097, 19.612], [5.75, 1.822, 23.774], [2.248, 9.885, 23.7], [5.695, 6.001, 19.969], [9.212, 8.789, 20.112], [3.992, 9.918, 21.746], [5.694, 8.972, 13.762], [7.665, 8.356, 13.535], [1.023, 7.2, 12.38], [9.206, 3.518, 15.794], [7.122, 4.855, 13.692], [2.225, 6.144, 19.974], [4.27, 7.431, 14.257], [6.739, 3.591, 10.612], [9.143, 6.348, 13.036], [7.933, 3.4, 15.01], [0.174, 9.592, 15.854], [2.805, 5.536, 14.951], [3.957, 5.984, 13.983], [1.744, 9.073, 14.43], [9.577, 0.607, 10.881], [4.259, 0.064, 10.316], [0.157, 1.564, 13.093], [3.466, 5.772, 12.54], [8.676, 10.062, 16.186], [6.687, 0.384, 17.758], [3.018, 6.921, 10.91], [8.962, 6.591, 17.246]]}, "run_times": ["melt and quench of 2 cells with the learned potential PET-MAD, 64 runs (166 atoms): 4,031 to 7,036 s each on 4 vCPUs (AMD EPYC).", "r²SCAN relaxation, 126 runs (166 atoms): 109 to 1,159 s each on 16 vCPUs (AMD EPYC, Intel Xeon).", "HSE06 single point, 4 runs (166 atoms): 487 to 1,197 s each on 16 vCPUs (AMD EPYC, Intel Xeon)."]}